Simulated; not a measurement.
{"formula": "BaTiO3", "space_group": "R3m", "property": "a dopant's or impurity's charge states, levels and formation energy", "of": {"defect": "La on Ba's site"}, "series": ["Guests on Ba's site in BaTiO3 (R3m)", "La on Ba's site in different crystals"], "results": {"r²SCAN": {"method": {"name": "r²SCAN supercell at one k-point, searched from several starting structures in PBEsol, corrected for its size, and set against HSE06's band edges", "program": "VASP 6.6.1 for the supercells and the alignment of the band edges, and our DFT code for the host's permittivities, gap in HSE06 and competing phases, with our own scripts for the search, the relaxations and the size correction", "known_error": "As it's run here, 16 levels of single donors were 0.12 eV from measured ones on average, or 39% of their mean depth. It gave no value for 4 more, which may be the harder ones. The tests of the method as it's run here weren't blind: the calculation, and our rules for which values count, were refined after results on those cases had been seen, though nothing was fitted to them. With earlier builds and no larger supercell, a blind test missed our pass mark on 20 donors, whose depths were 0.15 eV from measured ones on average (75% of the mean depth). Formation energies were checked only for 8 interstitial 3d metals in Si, and were 0.43 eV (16%) from measured ones on average, and mostly too low.", "formation_energies": "They are VASP's, all raised by 0.21 eV, which is our DFT code's difference from it on single points at a charge of +1, each with its own elements. That is because VASP's PAW files here are lighter."}, "values": {"host_band_gap_in_HSE06_eV": 3.96, "stable_charges": [1, 0], "further_charges_may_be_stable": true, "transition_levels": [{"charges": "+1/0", "above_valence_band_eV": null, "below_conduction_band_eV": null}], "formation_energy_with_fermi_level_at_valence_band_top_eV": {"+1": -3.44, "0": null}, "formation_energy_with_fermi_level_in_mid_gap_eV": -1.46, "growth_for_these_energies": {"favours_the_defect": "most", "chemical_potentials_from_elements_at_0_K_eV": {"La": -2.68, "Ba": -1.67}, "in_equilibrium_with": ["solid Ba₂LaTi₃O₉ (structure by analogy)"]}, "unpaired_electrons": {"+1": 0, "0": 1}}, "bader_charges": {"method": "Bader's partition of r²SCAN's density in our DFT code, on VASP's structures and spins, in units of e. They are usually much smaller than formal charges.", "by_the_cell's_charge": {"+1": {"guest": 2.2, "atom_that_it_replaces": 1.58, "nearest_neighbours": [{"element": "O", "count": 12, "mean_charge": -1.29, "in_the_perfect_crystal": -1.29}]}}}, "second_code": {"method": "Our DFT code repeated the stable states in r²SCAN as single points on VASP's structures and spins, with its own PAW files and its own energies of the elements. It then searched each for a lower electronic state, with the spin free and the atoms held. The structures, the band edges, any change in a larger supercell and any hydrogen-like estimate are taken from the first calculation, so those aren't checked. For a localised carrier only the closed shell at its structure was repeated, since its energy is taken from that.", "formation_energy_from_the_elements_in_mid_gap": {"VASP_eV": -2.67, "dft_eV": -2.46, "difference_as_percent": 7.7}, "search_by_charge": {"+1": "It found no state more than 0.05 eV lower."}}}, "HSE06": {"method": {"name": "HSE06 supercell at one k-point, with the atoms relaxed from where r²SCAN left them after a search in PBEsol, and corrected for its size", "program": "Our DFT code, after the semilocal runs in VASP 6.6.1, with our own scripts for the search, the relaxations and the size correction", "known_error": "As it's run here, 19 levels of single donors were 0.10 eV from measured ones on average, or 32% of their mean depth. It gave no value for 1 more, which may be the harder ones. The tests of the method as it's run here weren't blind: the calculation, and our rules for which values count, were refined after results on those cases had been seen, though nothing was fitted to them. With an earlier build of VASP, no larger supercell and the atoms held, a blind test missed our pass mark on 20 donors, whose depths were 0.13 eV from measured ones on average (59% of the mean depth)."}, "values": {"host_band_gap_eV": 4.16, "stable_charges": [1, 0], "further_charges_may_be_stable": true, "transition_levels": [{"charges": "+1/0", "above_valence_band_eV": 3.67, "below_conduction_band_eV": 0.49}]}}, "DD-RSH-CAM": {"method": {"name": "DD-RSH-CAM supercell at one k-point, with the atoms relaxed from where r²SCAN left them after a search in PBEsol, and corrected for its size", "program": "Our DFT code, after the semilocal runs in VASP 6.6.1, with our own scripts for the search, the relaxations and the size correction", "known_error": "As it's run here, 20 levels of single donors were 0.15 eV from measured ones on average, or 50% of their mean depth, and mostly too deep. The tests of the method as it's run here weren't blind: the calculation, and our rules for which values count, were refined after results on those cases had been seen, though nothing was fitted to them. With an earlier build of VASP, no larger supercell and the atoms held, a blind test missed our pass mark on 17 donors, whose depths were 0.19 eV from measured ones on average (79% of the mean depth)."}, "values": {"host_band_gap_eV": 5.19, "stable_charges": [1, 0], "further_charges_may_be_stable": true, "transition_levels": [{"charges": "+1/0", "above_valence_band_eV": 3.99, "below_conduction_band_eV": 1.2}]}}}, "formation_energy_from_the_elements_in_mid_gap": {"about": "The guest comes from its element at 0 K, and any atom that it replaces returns to its own, so no compound limits their chemical potentials. The Fermi level is in the middle of HSE06's gap, and each method has its own lowest charge there. The elements have r²SCAN's structures and magnetic orders in each method, but for weak moments and moves worth under 0.05 eV, and any change that r²SCAN found in a larger supercell is added in each. Unless it's noted otherwise, the r²SCAN and rev-vdW-DF2 values are VASP's, shifted by our DFT code's difference from it on single points in r²SCAN. The HSE06 value comes from the same code and supercells as its levels, with no dispersion forces. The rev-vdW-DF2 value comes from single points in VASP on r²SCAN's structures and spins, at each charge within 0.5 eV of the lowest in r²SCAN. HSE06's and rev-vdW-DF2's formation energies haven't been checked against measurements. HSE06's value rests on elemental La, and a hybrid is poorly suited to a metal with partly filled d bands. The shift of VASP's values is 0.21 eV upwards.", "r²SCAN": {"program": "VASP, shifted towards our DFT code", "charge": 1, "energy_eV": -2.46}, "HSE06": {"program": "our DFT code", "charge": 1, "energy_eV": -2.46, "by_charge_with_fermi_level_at_valence_band_top_eV": {"+1": -4.54, "0": -0.86}}, "rev-vdW-DF2": {"program": "VASP, shifted towards our DFT code", "charge": 1, "energy_eV": -2.14}, "agreement": {"on_the_sign": "they agree", "spread_eV": 0.32, "spread_as_percent_of_the_mean_size": 14}}, "explaining_quantities": {"about": "These are for the first supercell, and the charges that came out stable, except those whose energy is only an estimate. Each functional relaxes from the last one's structure, and stops once it's predicted to gain under 8 meV more (16 in r²SCAN, after its first step), so distances may be a few hundredths of an Å off its own minimum, or still the last one's. One k-point can split bonds that should be equal, by as much as 6% for a soft centre in a narrow gap, and so a splitting of that size doesn't show a real distortion. A guest's move off its site may be false too. Orbitals are Kohn–Sham ones at the supercell's one k-point, which misses the band edges, and count from that functional's own valence-band top with no correction for the cell's charge, so they aren't transition levels. The nearest atoms needn't all be bonded.", "host_band_edges_on_r²SCAN's_structure_with_the_mean_potentials_aligned": {"r²SCAN": {"valence_band_top_eV": 0.0, "conduction_band_bottom_eV": 2.83}, "HSE06": {"valence_band_top_eV": -0.73, "conduction_band_bottom_eV": 3.23}}, "host_static_permittivity_in_r²SCAN_principal_values": [23.8, 46.5, 46.5], "r²SCAN": {"moments_and_shares": "within VASP's atomic spheres", "nearest_atoms_of_the_replaced_atom_Å": {"O": [2.79, 2.79, 2.8, 2.84, 2.84, 2.84, 2.84, 2.84, 2.85, 2.91, 2.91, 2.91]}, "by_charge": {"+1": {"no_atom_moved_in_this_functional": true, "nearest_atoms_Å": {"O": [2.55, 2.58, 2.58, 2.74, 2.74, 2.75, 2.76, 2.77, 2.79, 2.97, 2.97, 3.0]}, "guest_off_its_site_Å": 0.13, "largest_move_of_a_host_atom_Å": 0.13, "the_cell's_moment_μB": 0, "highest_filled_orbital": {"eV": -0.13, "percent_on_the_guest": 0}, "lowest_empty_orbital": {"eV": 2.82, "percent_on_the_guest": 0}}, "0": {"is_settled": false, "nearest_atoms_Å": {"O": [2.57, 2.58, 2.62, 2.64, 2.7, 2.75, 2.78, 2.86, 2.89, 2.92, 2.96, 3.0]}, "guest_off_its_site_Å": 0.15, "largest_move_of_a_host_atom_Å": 0.13, "percent_of_the_trapped_carrier_on_the_guest": 0}}}, "HSE06": {"moments_and_shares": "Hirshfeld's and Voronoi's, in our DFT code", "nearest_atoms_of_the_replaced_atom_Å": {"O": [2.77, 2.77, 2.77, 2.84, 2.84, 2.84, 2.84, 2.84, 2.85, 2.93, 2.93, 2.94]}, "by_charge": {"+1": {"nearest_atoms_Å": {"O": [2.53, 2.56, 2.56, 2.75, 2.76, 2.76, 2.77, 2.78, 2.79, 3.0, 3.01, 3.03]}, "guest_off_its_site_Å": 0.13, "largest_move_of_a_host_atom_Å": 0.12, "the_cell's_moment_μB": 0, "highest_filled_orbital": {"eV": -0.16, "percent_on_the_guest": 0}, "lowest_empty_orbital": {"eV": 4.26, "percent_on_the_guest": 0}}, "0": {"nearest_atoms_Å": {"O": [2.52, 2.53, 2.6, 2.62, 2.65, 2.78, 2.79, 2.91, 2.93, 2.93, 3.04, 3.07]}, "guest_off_its_site_Å": 0.18, "largest_move_of_a_host_atom_Å": 0.18, "the_cell's_moment_μB": 1, "moment_on_the_guest_μB": 0.01, "highest_filled_orbital": {"eV": 2.58, "percent_on_the_guest": 0}, "lowest_empty_orbital": {"eV": 4.28, "percent_on_the_guest": 0}}}}, "DD-RSH-CAM": {"moments_and_shares": "Hirshfeld's and Voronoi's, in our DFT code", "nearest_atoms_of_the_replaced_atom_Å": {"O": [2.77, 2.77, 2.77, 2.84, 2.84, 2.84, 2.84, 2.84, 2.85, 2.94, 2.94, 2.94]}, "by_charge": {"+1": {"nearest_atoms_Å": {"O": [2.53, 2.55, 2.56, 2.75, 2.76, 2.76, 2.77, 2.78, 2.79, 3.01, 3.01, 3.03]}, "guest_off_its_site_Å": 0.13, "largest_move_of_a_host_atom_Å": 0.12, "the_cell's_moment_μB": 0, "highest_filled_orbital": {"eV": -0.16, "percent_on_the_guest": 0}, "lowest_empty_orbital": {"eV": 5.29, "percent_on_the_guest": 1}}, "0": {"nearest_atoms_Å": {"O": [2.51, 2.52, 2.61, 2.62, 2.64, 2.78, 2.8, 2.92, 2.92, 2.92, 3.04, 3.07]}, "guest_off_its_site_Å": 0.18, "largest_move_of_a_host_atom_Å": 0.2, "the_cell's_moment_μB": 1, "moment_on_the_guest_μB": 0.0, "highest_filled_orbital": {"eV": 2.03, "percent_on_the_guest": 0}, "lowest_empty_orbital": {"eV": 5.32, "percent_on_the_guest": 1}}}}}, "structure": {"host": {"relaxed_in": "r²SCAN", "relaxed_by": "our DFT code", "cell": {"a": 5.68, "c": 6.994}, "sites": [["Ba", "3a", 0, 0, 0], ["Ti", "3a", 0, 0, 0.4865], ["O", "9b", 0.1634, 0.8366, 0.3496]], "starting_structure": "a measured one from the Crystallography Open Database"}, "defect_in_r²SCAN": {"supercell_vectors_Å": [[-5.68, 6.558, -4.663], [2.84, 8.198, 4.663], [5.68, 6.558, -4.663]], "the_16_nearest_atoms_from_the_guest_by_charge_Å": {"+1": [["O", 0.01, -1.57, -2.01], ["O", -1.37, 0.82, -2.02], ["O", 1.39, 0.82, -2.02], ["O", -1.38, -2.35, 0.22], ["O", 1.4, -2.35, 0.22], ["O", -2.74, 0.01, 0.22], ["O", 2.76, 0.01, 0.22], ["O", -1.35, 2.41, 0.22], ["O", 1.37, 2.42, 0.22], ["O", 1.39, -0.78, 2.51], ["O", -1.37, -0.78, 2.52], ["O", 0.01, 1.62, 2.52], ["Ti", 0.01, 0.01, -3.45], ["Ti", 0.01, -3.28, -1.09], ["Ti", -2.83, 1.66, -1.11], ["Ti", -2.83, -1.61, 1.21]], "0, not settled": [["O", 0.1, -1.52, -2.07], ["O", -1.28, 0.87, -2.06], ["O", -1.28, -2.28, 0.16], ["O", -2.63, 0.09, 0.18], ["O", 1.49, 0.88, -2.07], ["O", 1.49, -2.31, 0.18], ["O", -1.26, 2.47, 0.19], ["O", -1.27, -0.71, 2.47], ["O", 2.89, 0.05, 0.18], ["O", 1.47, 2.51, 0.18], ["O", 1.47, -0.72, 2.46], ["O", 0.1, 1.68, 2.48], ["Ti", 0.08, -3.23, -1.12], ["Ti", -2.76, 1.69, -1.11], ["Ti", -2.77, -1.61, 1.25], ["Ti", 0.08, 0.07, -3.47]]}}}, "notes": {"on all the methods": ["Charges from +1 to −1 were calculated, in a supercell of 60 atoms whose images lie 9.8 Å apart. There, at one mean-value k-point, away from Γ, VASP relaxed 18 defect structures with PBEsol, and then, with r²SCAN, the best at each charge that the defect held. A relaxation stops, often at its first step in the second functional, once it is predicted to gain under 4 meV more in the first or 8 meV in the second (16 after its first step), and that gain is counted. One that runs out of steps may have up to 50 meV left. The size correction (after Kumagai and Oba) uses a static permittivity of 24 to 47 by axis. Of the structures in PBEsol, 4 began from random distortions, at a charge of +1. Where PBEsol left other forms near the best there, the lowest few were relaxed in r²SCAN too. That stage found no clearly lower state that is counted.", "Only the nearest neighbours are listed, so longer bonds may be left out.", "Every value leaves out spin–orbit coupling, which in r²SCAN hardly changes the host's gap.", "The host was relaxed with its symmetry kept. On a coarser k-mesh that both codes took, VASP's gap with the supercell's PAW files differs from our DFT code's in HSE06 by −0.079 eV (−2.0%), and in DD-RSH-CAM by −0.089 eV (−1.8%). The conduction-band bottom is set by our DFT code's gap, so depths below it from VASP's cells would change by as much against VASP's own.", "DD-RSH-CAM's share of exact exchange comes from the electronic permittivity in r²SCAN, and wasn't made self-consistent. Fitted to the screening in the random-phase approximation on r²SCAN's bands, its inverse range is 1.46 Å⁻¹.", "The search can still miss a lower structure. In 91 settled defects of a random sample, twelve further random starting structures at each charge that they held lowered the least energy at some Fermi level by over 0.1 eV in 11, in r²SCAN's first supercell. The median of those falls was 0.4 eV (17% of the gap), and the largest 1.9 eV. Counting unstable charges too, 27 of 424 states fell by over 0.1 eV. This record's values include no such further random structures.", "To scale any error here, 0.1 eV is 2.5% of this crystal's gap in HSE06. The tests and other runs of ours that the methods' notes cite mostly used earlier builds of the programs."], "on r²SCAN": ["Aligned by the mean electrostatic potential, HSE06's valence-band top lies 0.73 eV below r²SCAN's, and its conduction-band bottom 0.41 eV above r²SCAN's, whose gap is 2.83 eV with the supercell's settings. Unless it is said below, a deep level stays put while those edges move, so its depth changes by that edge's shift.", "With r²SCAN, VASP also ran the states that are stable or nearly so in a larger supercell, of 130 atoms whose images lie 12.7 Å apart, but at a charge of 0, a carrier that was held in the first cell didn't stay localised there by our test, which can be too strict. So they all keep the first cell's energies, of which that state's is less sure than usual. In the larger cell the trapped electron kept 23% of its orbital on its leading atom, against 50% in the first. So it isn't settled that the electron traps itself, and its trapped structure may come from the first cell's small size.", "It isn't known whether the defect can turn negative.", "At a charge of +1, it has 12 O at 2.55 to 3.00 Å, where Ba had 12 O at 2.78 to 2.93 Å. At a charge of 0 the defect has the localised electron. 50% of its orbital is on one Ti, with 23% in all on three more Ti nearby. The first Ti's 6 bonds to O, of 1.89 to 2.13 Å, change by between −0.06 and +0.17 Å.", "The following capture's numbers are only for information, and aren't settled, since the energy of one of its two charges isn't. At a charge of 0 the defect can capture a hole from the valence-band top, which frees 3.72 eV. The atoms then move, by 1.9 amu^½ Å in mass-weighted distance, and give 0.56 eV to phonons, so the emission peaks at 3.16 eV. Of that relaxation, 0.29 eV is the correction for the cell's size, mostly for the ions' polarisation beyond it. The motion and its forces are only those within the cell. By the forces that set off that motion, the phonons' mean energy is 66 meV, and so the Huang–Rhys factor is 8.5. That makes the band 0.45 eV wide at half its height in the cold, and 0.49 eV at 300 K. The two states' parabolas cross 4.5 eV up, which is the classical barrier to capture without light. Any error in HSE06's gap passes into these energies.", "Where La has a partly filled d or f shell, its levels are less sure, since r²SCAN misplaces such a shell. At a charge of −1 the extra electrons spread widely from each of the search's usual starting structures that settled in PBEsol, whose conduction band lies too low. So four distorted starting structures were relaxed again at a k-point where that band lies 0.08 eV higher. None gave a settled structure with those electrons localised in the gap. A DX centre isn't ruled out.", "At a charge of 0 the electron is loosely trapped. In our tests such ones came out up to 1.1 eV deeper than in HSE06, so that charge's energy and levels aren't settled.", "These numbers aren't settled, and are only for information. With the Fermi level at the valence-band top, the formation energy came out at 0.28 eV at a charge of 0. A localised carrier's energy is from an orbital of the distorted cell without it, and moves with its band edge from r²SCAN to HSE06. Counted from the valence-band top, the runs put the level (+1/0) at 3.72 eV.", "O₂ is taken as no richer than at 1000 K and 1 bar, and all else is at 0 K. With the Fermi level less than 3.44 eV above the valence-band top its energy is below zero, so it would form until it had pushed the Fermi level back.", "In such a compound of Ti, HSE06's gap may be too wide as well as too narrow, and the levels' depths err with it. The edges' error also passes into the formation energies of charged states, and of those with a shallow or localised carrier.", "The chemical potentials rest on energies at 0 K in r²SCAN, by our DFT code, of the elements, the host and any competing phases, each relaxed within its symmetry and searched for lower magnetic states in small cells. Those phases were picked from lists of known and predicted crystals by earlier calculations and learned potentials' estimates, so one may have been missed. Unmeasured cells that seem to be only the host with a little of the guest weren't counted.", "The formation energy depends only on the difference between the two chemical potentials, and other pairs may give the same.", "The potentials depend on a compound of which our lists have no measured structure. If it isn't really so stable, the defect would usually cost less."], "on HSE06": ["Our DFT code then relaxed the perfect cell and two of the defect's structures in HSE06, on the same lattice. The perfect cell's atoms moved by up to 0.04 Å, which gained 0.23 eV, and the defect's structures were given the same moves beforehand. The valence-band top and the gap of 4.16 eV are HSE06's by our DFT code for the crystal's own cell, whose atoms were relaxed likewise, but on a k-mesh and with its symmetry kept. That widened the gap by 0.20 eV.", "At each structure's end our DFT code searched for a lower electronic state, with the net spin free. The atoms were held in that search, so it can miss a state that is lower only once they have moved. For the states that count it found none more than 0.03 eV lower.", "With r²SCAN, VASP also ran the states that are stable or nearly so in a larger supercell, of 130 atoms whose images lie 12.7 Å apart, but at a charge of 0, a carrier that was held in the first cell didn't stay localised there by our test, which can be too strict. So they all keep the first cell's energies, of which that state's is less sure than usual.", "No negative state was found to be stable in the gap (but no starting structure put a second electron into the first one's distortion).", "Counting from the valence-band top, the study from r²SCAN's energies, in HSE06's gap of 3.96 eV on r²SCAN's structure, has (+1/0) at 3.72 eV. That study's energy at a charge of 0 isn't plain r²SCAN's, whose self-interaction tends to spread a carrier. The trapped electron's energy is taken from its orbital, as calculated in the same structure without that carrier. Not all of that study's levels are settled.", "At a charge of +1, it has 12 O at 2.53 to 3.03 Å, where Ba had 12 O at 2.75 to 2.95 Å. At a charge of 0, with one unpaired electron and 77% of the atoms' spin on one Ti, it has 12 O at 2.52 to 3.07 Å, where Ba had 12 O at 2.75 to 2.95 Å.", "The defect's own relaxation in HSE06 gained 0.01 eV at +1 and 0.15 eV at 0.", "Of that relaxation, 0.27 eV is the correction for the cell's size, mostly for the ions' polarisation beyond it. The motion and its forces are only those within the cell. By the forces that set off that motion, the phonons' mean energy is 74 meV, and so the Huang–Rhys factor is 15. That makes the band 0.67 eV wide at half its height in the cold, and 0.71 eV at 300 K. The two states' parabolas cross 1.5 eV up, which is the classical barrier to capture without light. Any error in HSE06's gap passes into these energies. Stiff modes rule the phonons' mean energy, so the Huang–Rhys factor is a lower bound. This hybrid's light, as it's calculated here, wasn't checked against measurement. In r²SCAN a carrier at a charge of 0 didn't stay localised in the larger supercell. The hybrid wasn't run there, so the first cell's small size may be what holds its own, and this capture's numbers are less sure.", "Where La has a partly filled d or f shell, its levels are less sure, since its starting structures and spins come from semilocal functionals, and a hybrid too can misplace such a shell. At a charge of −1 the extra electrons spread widely from each of the search's usual starting structures that settled in PBEsol, whose conduction band lies too low. So four distorted starting structures were relaxed again at a k-point where that band lies 0.08 eV higher. None gave a settled structure with those electrons localised in the gap. A DX centre isn't ruled out.", "In such a compound of Ti, HSE06's gap may be too wide as well as too narrow, and the levels' depths err with it."], "on DD-RSH-CAM": ["Our DFT code then relaxed the perfect cell and two of the defect's structures in DD-RSH-CAM, on the same lattice. The perfect cell's atoms moved by up to 0.04 Å, which gained 0.33 eV, and the defect's structures were given the same moves beforehand. The valence-band top and the gap of 5.19 eV are DD-RSH-CAM's by our DFT code for the crystal's own cell, whose atoms were relaxed likewise, but on a k-mesh and with its symmetry kept. That widened the gap by 0.26 eV. DD-RSH-CAM's share of exact exchange falls from 100% at short range to 19% at long range, which is the inverse of the crystal's electronic permittivity, and is half way between at 0.3 Å. Where a band edge is made of d levels whose shell isn't full, DD-RSH-CAM's gap can be far too wide: by 1 to 3 eV in the monoxides from MnO to NiO (Liu et al., 2020, J. Phys.: Condens. Matter 32, 015502). In our tests it is 0.7 eV too wide in TiO₂, whose shell is empty, and in LiCoO₂, whose cobalt has no moment, it is 6.5 eV where HSE06 gives 4.2.", "At each structure's end our DFT code searched for a lower electronic state, with the net spin free. The atoms were held in that search, so it can miss a state that is lower only once they have moved. For the states that count it found none more than 0.03 eV lower.", "With r²SCAN, VASP also ran the states that are stable or nearly so in a larger supercell, of 130 atoms whose images lie 12.7 Å apart, but at a charge of 0, a carrier that was held in the first cell didn't stay localised there by our test, which can be too strict. So they all keep the first cell's energies, of which that state's is less sure than usual.", "No negative state was found to be stable in the gap (but no starting structure put a second electron into the first one's distortion).", "Counting from the valence-band top, the study from r²SCAN's energies, in HSE06's gap of 4.0 eV, has (+1/0) at 3.72 eV. That puts (+1/0) 0.24 eV below HSE06's conduction-band bottom. That study's energy at a charge of 0 isn't plain r²SCAN's, whose self-interaction tends to spread a carrier. The trapped electron's energy is taken from its orbital, as calculated in the same structure without that carrier. Not all of that study's levels are settled.", "At a charge of +1, it has 12 O at 2.53 to 3.03 Å, where Ba had 12 O at 2.75 to 2.96 Å. At a charge of 0, with one unpaired electron and 83% of the atoms' spin on one Ti, it has 12 O at 2.51 to 3.07 Å, where Ba had 12 O at 2.75 to 2.96 Å.", "The defect's own relaxation in DD-RSH-CAM gained 0.01 eV at +1 and 0.28 eV at 0.", "Of that relaxation, 0.27 eV is the correction for the cell's size, mostly for the ions' polarisation beyond it. The motion and its forces are only those within the cell. By the forces that set off that motion, the phonons' mean energy is 75 meV, and so the Huang–Rhys factor is 17. That makes the band 0.72 eV wide at half its height in the cold, and 0.76 eV at 300 K. The two states' parabolas cross 1.5 eV up, which is the classical barrier to capture without light. Any error in DD-RSH-CAM's gap passes into these energies. Stiff modes rule the phonons' mean energy, so the Huang–Rhys factor is a lower bound. This hybrid's light, as it's calculated here, wasn't checked against measurement. In r²SCAN a carrier at a charge of 0 didn't stay localised in the larger supercell. The hybrid wasn't run there, so the first cell's small size may be what holds its own, and this capture's numbers are less sure.", "Where La has a partly filled d or f shell, its levels are less sure, since its starting structures and spins come from semilocal functionals, and a hybrid too can misplace such a shell. At a charge of −1 the extra electrons spread widely from each of the search's usual starting structures that settled in PBEsol, whose conduction band lies too low. So four distorted starting structures were relaxed again at a k-point where that band lies 0.08 eV higher. None gave a settled structure with those electrons localised in the gap. A DX centre isn't ruled out."]}, "run_times": ["HSE06 single point, with a search for lower states, in our DFT code, 2 runs (60 atoms): 95 to 247 s each on 8 vCPUs (AMD EPYC).", "HSE06 relaxation, with a search for lower states, in our DFT code, 3 runs (60 atoms): 240 to 1,741 s each on 8 vCPUs (AMD EPYC, Intel Xeon).", "HSE06 band edges of the host in our DFT code (5 atoms): 7 s on 16 vCPUs (AMD EPYC).", "HSE06 relaxation of the host's own cell in our DFT code (5 atoms): 13 s on 8 vCPUs (AMD EPYC).", "HSE06 band edges of the host in our DFT code (5 atoms): 16 s on 8 vCPUs (Intel Xeon).", "DD-RSH-CAM single point, with a search for lower states, in our DFT code, 2 runs (60 atoms): 209 to 341 s each on 8 vCPUs (AMD EPYC).", "DD-RSH-CAM relaxation, with a search for lower states, in our DFT code, 3 runs (60 atoms): 403 to 4,256 s each on 8 vCPUs (AMD EPYC, Intel Xeon).", "DD-RSH-CAM band edges of the host in our DFT code (5 atoms): 13 s on 16 vCPUs (AMD EPYC).", "DD-RSH-CAM relaxation of the host's own cell in our DFT code (5 atoms): 23 s on 8 vCPUs (AMD EPYC).", "DD-RSH-CAM band edges of the host in our DFT code (5 atoms): 83 s on 8 vCPUs (Intel Xeon).", "HSE06 single point of a reference in our DFT code, 2 runs (1 to 4 atoms): 19 to 67 s each on 8 vCPUs (AMD EPYC).", "r²SCAN single point, with a search for lower states, in our DFT code, 3 runs (60 atoms): 25 to 157 s each on 8 vCPUs (AMD EPYC, Intel Xeon).", "r²SCAN single point of a reference in our DFT code, 2 runs (1 to 4 atoms): 2 to 5 s each on 8 vCPUs (AMD EPYC)."]}